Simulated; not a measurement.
{"formula": "Tb2OS2", "space_group": "P2_1/c", "property": "lattice thermal conductivity", "of": {"temperature_K": 300}, "method": {"name": "the phonons' Boltzmann equation with three-phonon, four-phonon and isotope scattering, and wave-like tunnelling between branches, on forces from r²SCAN", "program": "Our DFT code, phono3py 4.13 and FourPhonon 1.3, with our own scripts for the force constants", "known_error": "In our test of r²SCAN near 300 K on 44 crystals that are bonded in three dimensions, it lay typically 13% above single crystals' measured values and 50% above polycrystals', and one in ten was off by a factor of 2."}, "notes": ["The crystal is taken as perfectly ordered, and any mixing of its elements on one kind of site, as in a solid solution, would usually lower the conductivity, and greatly if their masses differ widely.", "The conductivity is a mean over directions, for the perfect lattice as it is at 0 K, whether or not that survives to this temperature.", "The force constants were fitted to the forces in 70 randomly displaced supercells, with Born charges found by perturbation theory in our DFT code with r²SCAN.", "The strongest bonds set the cubic forces' share, which says little of a loosely held atom.", "The carriers' medians are weighted by the heat that each mode carries, and that of the free path needn't be the product of the other two. These medians follow whichever modes still carry the heat, so more scattering can raise them.", "Branches are counted from the lowest at each wavevector.", "The phonons' mesh has 343 wavevectors, and a listed mode's share of the heat is that of all its equivalent wavevectors together. The modes nearest Γ also stand for the longer waves that the mesh misses, so their shares, and those of the lowest frequencies, depend on the mesh.", "Tunnelling between branches is in the conductivity, and is left out of the shares of the heat and of the medians.", "The 4f levels of Tb, which scatter phonons and hold heat in a real crystal, are left out.", "An element's sites are numbered in the order in which the structure lists them.", "Wavevectors q are in the reciprocal axes of the conventional cell.", "Our tests of these vibrations against measurement had no crystal with a partly filled 4f shell in the core.", "The remaining notes are on the crystal's structure and ground state.", "Tb is calculated as trivalent, with its 4f electrons held in the core, so their moment and levels are left out. Its PAW file is pslibrary's, regenerated with an added f projector that was set by agreement with VASP.", "Tb's filled 4f level can really lie above the anions' bands, and narrow the gap greatly.", "The gap in r²SCAN is usually too narrow, unless a real 4f level lies inside it."], "caution": "The crystal's structure or ground state is in some doubt; see the notes after the results.", "values": {"conductivity_W_per_m_K": 3.7, "conductivity_by_axis_W_per_m_K": {"a": 3.4, "b": 4.3, "c": 3.6}, "principal_conductivities_W_per_m_K": [3.1, 3.7, 4.3], "isotopically_pure_conductivity_W_per_m_K": 3.7, "conductivity_in_100_nm_grains_W_per_m_K": 2.5, "conductivity_by_axis_within_one_100_nm_grain_W_per_m_K": {"a": 2.2, "b": 2.8, "c": 2.5}, "frequency_below_which_heat_is_carried_in_100_nm_grains_cm-1": {"50%": 56, "90%": 160}, "percent_of_heat_by_the_lowest_three_branches_in_100_nm_grains": 58, "lattice_thermal_diffusivity_mm2_per_s": 2.0, "isochoric_heat_capacity_MJ_per_m3_K": 1.89, "heat_carriers": {"median_free_path_nm": 44, "median_speed_km_per_s": 2.3, "median_lifetime_ps": 17, "percent_of_heat_capacity_that_carries_half_the_heat": 0.77}, "frequency_below_which_heat_is_carried_cm-1": {"50%": 44, "90%": 131}, "percent_of_heat_by_frequency_cm-1": {"0 to 20": 8, "20 to 40": 35, "40 to 60": 26, "60 to 80": 8, "80 to 100": 6, "100 to 120": 5, "120 to 140": 4, "140 to 160": 2, "160 to 180": 1, "180 to 200": 1, "over 200": 5}, "percent_of_heat_by_branch": {"1": 24, "2": 24, "3": 23, "4": 3, "5": 2, "6": 1, "7 to 60": 23}, "modes_that_carry_the_most_heat": [{"branch": 3, "at": "q = (0, 1/7, 0)", "equivalent_wavevectors": 2, "frequency_cm-1": 33, "speed_km_per_s": 4.7, "lifetime_ps": 56, "percent_of_heat": 4.3}, {"branch": 3, "at": "q = (1/7, 0, 0)", "equivalent_wavevectors": 2, "frequency_cm-1": 27, "speed_km_per_s": 4.5, "lifetime_ps": 48, "percent_of_heat": 2.7}, {"branch": 3, "at": "q = (1/7, 1/7, 0)", "equivalent_wavevectors": 4, "frequency_cm-1": 44, "speed_km_per_s": 4.4, "lifetime_ps": 23, "percent_of_heat": 2.5}, {"branch": 3, "at": "q = (0, 1/7, 1/7)", "equivalent_wavevectors": 4, "frequency_cm-1": 48, "speed_km_per_s": 4.6, "lifetime_ps": 19, "percent_of_heat": 2.4}, {"branch": 3, "at": "q = (0, 0, 1/7)", "equivalent_wavevectors": 2, "frequency_cm-1": 33, "speed_km_per_s": 4.6, "lifetime_ps": 29, "percent_of_heat": 2.1}, {"branch": 1, "at": "q = (1/7, 0, 0)", "equivalent_wavevectors": 2, "frequency_cm-1": 14, "speed_km_per_s": 2.5, "lifetime_ps": 120, "percent_of_heat": 2.0}, {"branch": 2, "at": "q = (1/7, 1/7, 0)", "equivalent_wavevectors": 4, "frequency_cm-1": 24, "speed_km_per_s": 2.6, "lifetime_ps": 48, "percent_of_heat": 1.8}, {"branch": 1, "at": "q = (1/7, 1/7, 0)", "equivalent_wavevectors": 4, "frequency_cm-1": 22, "speed_km_per_s": 2.5, "lifetime_ps": 51, "percent_of_heat": 1.7}], "heat_capacity_weighted_anharmonic_linewidth_percent_of_frequency": 1.5, "cubic_forces_at_classical_thermal_displacements_percent_of_harmonic": 16, "four_phonon_percent_of_heat_carrying_phonons_scattering": 4, "tunnelling_percent_of_conductivity": 6}, "structure": {"cell": {"a": 8.296, "b": 6.925, "c": 6.883, "beta": 99.35}, "sites": [["Tb", "4e", 0.0768, 0.1426, 0.3206], ["Tb", "4e", 0.3616, 0.554, 0.2495], ["O", "4e", 0.1167, 0.0871, 0.6496], ["S", "4e", 0.1796, 0.6355, 0.5737], ["S", "4e", 0.4233, 0.2231, 0.4699]], "relaxed_in": "r²SCAN", "starting_structure": "a calculated one from the Materials Project"}, "ground_state": {"method": "r²SCAN", "program": "our DFT code", "energy_above_hull_meV_per_atom": 6, "magnetic_order_without_4f_moments": "none"}, "notes_on_the_results": {"notes": ["The direction of the lowest principal value lies 28° from the normal to b and c.", "The conductivity would be 4% higher without four-phonon scattering, and unchanged in the relaxation-time approximation.", "Our own correction for the longest sound waves, which phono3py's mesh samples poorly, gives 14% of the conductivity.", "The grains' walls are taken to scatter every phonon. The conductivity in grains includes 0.23 W/(m K) of tunnelling, which was calculated again with the walls' scattering added to the modes' widths. The values by axis within one grain include tunnelling.", "Tunnelling isn't calculated again for the mean values without four-phonon scattering and with one isotope of each element, but is held at 0.22 W/(m K).", "By the fitted force constants, the lowest optical mode at Γ is 66 cm⁻¹, with 86% of its kinetic energy on Tb (81% on Tb1) and 13% on S (13% on S1); and the lowest mode of the waves that double the cell, at q = (1/2, 0, 0), is 48 cm⁻¹, moving the atoms mostly along c, with 84% of its kinetic energy on Tb (69% on Tb2 and 14% on Tb1) and 16% on S (13% on S2). A mode can be low because its atoms are heavy, so these shares needn't show which atom is held most loosely.", "A separate calculation of its harmonic spectrum, by frozen waves, found no imaginary mode at its own wavevectors.", "The remaining notes are on the crystal's structure and ground state.", "Learned potentials relaxed some other structures of this formula and put them higher, and DFT didn't calculate them, so one may still be lower."]}, "run_times": {"this_property": ["Drawing of randomly displaced supercells: 3 s on 4 vCPUs (Intel Xeon).", "Our DFT code, r²SCAN single point, 74 runs: from 7 s (60 atoms, 4 k-points) to 39 s (100 atoms, 4 k-points) on 16 vCPUs, summing to 19 min.", "Our DFT code, r²SCAN DFPT permittivity and Born charges with their ground state (20 atoms, 40 k-points, 192-point k-mesh for the field's response in a reduced basis): 4.8 min on 16 vCPUs (AMD EPYC).", "phono3py and FourPhonon, phonon Boltzmann transport with three-phonon scattering and randomly sampled four-phonon processes, after a fit of force constants to given forces (20 atoms, 343 three-phonon q-points): 5.3 min on 16 vCPUs (AMD EPYC).", "Together these used 7.7 vCPU-hours."]}}